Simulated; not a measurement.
{"formula": "ZnAl2S4", "space_group": "P-42m", "property": "refractive index and optical absorption", "method": {"name": "r²SCAN by independent particles, moved to HSE06's gap, without excitons, local fields, phonons or spin–orbit coupling", "program": "dft", "known_error": "In our tests on 54 crystals with direct gaps over 1.2 eV, it missed the refractive index measured below the gap by 3% on average, while Abbe numbers were about a quarter too high, and absorption near the edge was often only half the measured."}, "notes": ["The remaining notes are on the crystal's structure and ground state.", "The gap in r²SCAN is typically 20 to 30% too narrow, by our tests."], "structure": {"cell": {"a": 5.178, "c": 5.374}, "sites": [["Zn", "1a", 0, 0, 0], ["Al", "2f", 0.5, 0, 0.5], ["S", "4n", 0.2607, 0.2607, 0.2507]], "relaxed_in": "r²SCAN", "starting_structure": "a calculated one from the Alexandria database"}, "values": {"refractive_index_at_long_wavelengths": 2.2, "electronic_permittivity": 4.83, "refractive_index_at_589_nm": 2.27, "refractive_index_at_589_nm_by_polarisation": {"across c": 2.26, "along c": 2.28}, "birefringence_at_long_wavelengths": 0.012, "birefringence_at_589_nm": 0.012, "abbe_number": 24, "onset_of_direct_absorption_at_1_per_μm_eV": 4.22, "onset_above_band_gap_eV": 0.15, "onset_of_direct_absorption_at_10_per_μm_eV": 5.05, "direct_absorption_at_589_nm_per_μm": 0, "efficiency_of_an_ideal_solar_cell_0.5_μm_thick_by_direct_absorption_percent": 0.0}, "ground_state": {"method": "r²SCAN", "program": "dft", "energy_above_hull_meV_per_atom": 16, "magnetic_order": "none"}, "notes_on_the_results": {"notes": ["Every transition is moved up by 0.57 eV, which makes the least direct gap 4.08 eV, as in HSE06. That is also its band gap, to within 0.02 eV.", "The transition across r²SCAN's least direct gap, at Γ, is weak: its Kane energy 2|p|²/m is 0.06 eV, as a mean over polarisations (0.07 across c and 0.04 along c). Several states lie at each end, and the Kane energy is summed over those at one end. The first transition at that point whose mean Kane energy is 1 eV or more lies 0.10 eV higher.", "Some polarisation reaches 1 per μm at 4.20 eV, and at 4.40 eV all of them do, a spread of 0.20 eV. By axis, it is first reached at 4.20 eV across c and 4.40 eV along c.", "Up to 11 eV, the mean ε₂, smoothed by 0.1 eV, has a peak of 13 at 7.0 eV.", "The onsets share the error of HSE06's gap. In our tests on crystals other than halides to which it gave 4 to 6 eV, HSE06 missed 14 measured band gaps by 0.4 eV on average, nearly always too narrow, and 28 edges of absorption by as much, either way.", "The remaining notes are on the crystal's structure and ground state.", "The crystal lies 16 meV per atom above another structure of this formula, a measured one (COD 2310489) in space group Fd-3m."]}, "run_times": {"this_property": ["HSE06 single point with band energies (7 atoms, 32 k-points, bands at 2 k-points): 20 s on 16 vCPUs (Intel Xeon).", "r²SCAN single point with independent-particle optics (7 atoms, 108 k-points, 50 bands, k·p interpolation between the k-points): 30 s on 4 vCPUs (Intel Xeon).", "r²SCAN single point with independent-particle optics (7 atoms, 108 k-points, 1 k-point for the optics, 16 empty bands): 11 s on 4 vCPUs (Intel Xeon).", "Together these used 8.1 vCPU-minutes."]}}